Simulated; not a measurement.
{"formula": "AuAlSe2", "space_group": "P4_2/m", "property": "lattice thermal conductivity", "of": {"temperature_K": 600}, "method": {"name": "the phonons' Boltzmann equation with three-phonon, four-phonon and isotope scattering, and wave-like tunnelling between branches, on forces from r²SCAN+rVV10", "program": "The DFT code, phono3py 4.13 and FourPhonon 1.3, with our own scripts for the force constants", "known_error": "In our test of r²SCAN near 300 K on 7 crystals with such strongly damped phonons, it was typically a factor of 1.4 from the measured value, and mostly too low."}, "notes": ["The crystal is taken as perfectly ordered, and any mixing of its elements on one kind of site, as in a solid solution, would usually lower the conductivity, and greatly if their masses differ widely.", "The conductivity is a mean over directions, for the perfect lattice as it is at 0 K, whether or not that survives to this temperature.", "The force constants were fitted to the forces in 140 randomly displaced supercells, with Born charges found by perturbation theory with r²SCAN.", "The strongest bonds set the cubic forces' share, which says little of a loosely held atom.", "The carriers' medians are weighted by the heat that each mode carries, and that of the free path needn't be the product of the other two. These medians follow whichever modes still carry the heat, so more scattering can raise them.", "The carriers' speed along a direction is only its part that way, and the figures that name no direction are of the mean.", "Branches are counted from the lowest at each wavevector.", "The phonons' mesh has 1,331 wavevectors, and a listed mode's share of the heat is that of all its equivalent wavevectors together. The modes nearest Γ also stand for the longer waves that the mesh misses, so their shares, and those of the lowest frequencies, depend on the mesh. The four-phonon rates are sampled at random, so the lifetime and share of a mode that is scattered mostly that way can be far off.", "Tunnelling between branches is in the conductivity, and is left out of the shares of the heat and of the medians.", "Wavevectors q are in the reciprocal axes of the conventional cell.", "The values leave out spin–orbit coupling.", "The remaining notes are on the crystal's structure and ground state.", "The gap in r²SCAN+rVV10 is typically 20 to 30% too narrow, by our tests.", "With spin–orbit coupling a gap in r²SCAN+rVV10 is usually too narrow, so it needn't be nearer the real one than the gap without."], "caution": "Some of these results are doubtful; see the notes after them.", "structure": {"cell": {"a": 5.921, "c": 6.271}, "sites": [["Au", "2c", 0, 0.5, 0], ["Al", "2e", 0, 0, 0.25], ["Se", "4j", 0.2571, 0.18, 0]], "relaxed_in": "r²SCAN+rVV10", "starting_structure": "a calculated one from the Open Quantum Materials Database"}, "values": {"conductivity_W_per_m_K": 1.2, "conductivity_by_axis_W_per_m_K": {"a": 0.7, "b": 0.7, "c": 2.1}, "isotopically_pure_conductivity_W_per_m_K": 1.2, "conductivity_in_100_nm_grains_W_per_m_K": 0.98, "conductivity_by_axis_within_one_100_nm_grain_W_per_m_K": {"a": 0.61, "b": 0.61, "c": 1.7}, "frequency_below_which_heat_is_carried_in_100_nm_grains_cm-1": {"50%": 36, "90%": 169}, "percent_of_heat_by_the_lowest_three_branches_in_100_nm_grains": 53, "lattice_thermal_diffusivity_mm2_per_s": 0.78, "isochoric_heat_capacity_MJ_per_m3_K": 1.48, "heat_carriers": {"median_free_path_nm": 6.8, "median_speed_km_per_s": 1.5, "median_lifetime_ps": 6.6, "percent_of_heat_capacity_that_carries_half_the_heat": 3.9}, "heat_carriers_along_the_best_direction": {"median_speed_km_per_s": 2.1, "median_lifetime_ps": 4.7, "percent_of_heat_capacity_that_carries_half_the_heat": 2.1}, "heat_carriers_along_the_worst_direction": {"median_speed_km_per_s": 0.8, "median_lifetime_ps": 7.3, "percent_of_heat_capacity_that_carries_half_the_heat": 1.6}, "frequency_below_which_heat_is_carried_cm-1": {"50%": 31, "90%": 146}, "percent_of_heat_by_frequency_cm-1": {"0 to 50": 64, "50 to 100": 13, "100 to 150": 14, "150 to 200": 3, "200 to 250": 0, "250 to 300": 0, "300 to 350": 2, "over 350": 5}, "percent_of_heat_by_branch": {"1": 17, "2": 19, "3": 23, "4": 2, "5": 1, "6": 1, "7 to 24": 36}, "modes_that_carry_the_most_heat": [{"branch": 3, "at": "q = (1/11, 0, 1/11)", "equivalent_wavevectors": 8, "frequency_cm-1": 17, "speed_km_per_s": 2.8, "lifetime_ps": 34, "percent_of_heat": 4.6}, {"branch": 3, "at": "q = (0, 0, 1/11)", "equivalent_wavevectors": 2, "frequency_cm-1": 16, "speed_km_per_s": 3.1, "lifetime_ps": 80, "percent_of_heat": 3.7}, {"branch": 3, "at": "q = (1/11, 0, 2/11)", "equivalent_wavevectors": 8, "frequency_cm-1": 30, "speed_km_per_s": 2.5, "lifetime_ps": 25, "percent_of_heat": 2.0}, {"branch": 1, "at": "q = (1/11, 0, 0)", "equivalent_wavevectors": 4, "frequency_cm-1": 6, "speed_km_per_s": 1.1, "lifetime_ps": 150, "percent_of_heat": 1.8}, {"branch": 3, "at": "q = (1/11, 1/11, 1/11)", "equivalent_wavevectors": 8, "frequency_cm-1": 19, "speed_km_per_s": 2.3, "lifetime_ps": 16, "percent_of_heat": 1.4}, {"branch": 3, "at": "q = (1/11, 1/11, 2/11)", "equivalent_wavevectors": 8, "frequency_cm-1": 31, "speed_km_per_s": 2.3, "lifetime_ps": 18, "percent_of_heat": 1.3}, {"branch": 2, "at": "q = (1/11, 0, 1/11)", "equivalent_wavevectors": 8, "frequency_cm-1": 10, "speed_km_per_s": 1.5, "lifetime_ps": 25, "percent_of_heat": 1.0}, {"branch": 2, "at": "q = (2/11, 1/11, 1/11)", "equivalent_wavevectors": 8, "frequency_cm-1": 18, "speed_km_per_s": 1.7, "lifetime_ps": 23, "percent_of_heat": 0.9}], "heat_capacity_weighted_anharmonic_linewidth_percent_of_frequency": 4.4, "that_linewidth_without_four_phonon_scattering_percent": 2.6, "cubic_forces_at_classical_thermal_displacements_percent_of_harmonic": 29, "four_phonon_percent_of_heat_carrying_phonons_scattering": 16, "tunnelling_percent_of_conductivity": 9}, "ground_state": {"method": "r²SCAN+rVV10", "program": "dft", "energy_above_hull_meV_per_atom": 66, "magnetic_order": "none"}, "notes_on_the_results": {"notes": ["The conductivity would be 24% higher without four-phonon scattering, and 1% lower in the relaxation-time approximation.", "Our own correction for the longest sound waves, which phono3py's mesh samples poorly, gives 7% of the conductivity.", "The grains' walls are taken to scatter every phonon. The conductivity in grains includes 0.11 W/(m K) of tunnelling, which was calculated again with the walls' scattering added to the modes' widths. The values by axis within one grain include tunnelling.", "Tunnelling isn't calculated again for the mean values without four-phonon scattering and with one isotope of each element, but is held at 0.11 W/(m K).", "By the fitted force constants, the lowest optical mode at Γ is 43 cm⁻¹, moving the atoms mostly perpendicular to c, with 83% of its kinetic energy on Au and 16% on Se; and the lowest mode of the waves that double the cell, at M, is 18 cm⁻¹, moving the atoms mostly perpendicular to c, with 60% of its kinetic energy on Au and 40% on Se. Under 40 cm⁻¹ the fit can be off by tens of cm⁻¹, and can hide a weak instability. A mode can be low because its atoms are heavy, so these shares needn't show which atom is held most loosely.", "At 600 K its phonons are strongly damped. Heat then also shifts their frequencies, which is left out, and can change the value by a third or more.", "A separate calculation of its harmonic spectrum, by frozen waves, found no imaginary mode at its own wavevectors.", "The remaining notes are on the crystal's structure and ground state.", "Another structure of this formula, one built by analogy with a form of AuAlTe₂, in space group Ibam, lies 65 meV per atom below the crystal."]}, "run_times": {"this_property": ["Drawing of randomly displaced supercells: 1 s on 4 vCPUs (AMD EPYC).", "r²SCAN+rVV10 single point, 122 runs: from 5 s (24 atoms, 12 k-points) to 28 s (40 atoms, 18 k-points) on 16 vCPUs (AMD EPYC), summing to 24 min.", "r²SCAN+rVV10 single point, 22 runs: from 17 s (24 atoms, 2×2×2 k-mesh) to 31 s (32 atoms, 6 k-points) on 4 vCPUs (AMD EPYC), summing to 8.1 min.", "r²SCAN DFPT permittivity and Born charges with their ground state (8 atoms, 48 k-points, further k-points of its own for the field's response): 34 s on 4 vCPUs (AMD EPYC).", "phono3py and FourPhonon, phonon Boltzmann transport with three-phonon scattering and randomly sampled four-phonon processes, after a fit of force constants to given forces (8 atoms, 1,331 three-phonon q-points): 2.8 min on 16 vCPUs (AMD EPYC).", "Together these used 7.8 vCPU-hours."]}}